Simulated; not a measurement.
{"formula": "K4TlMn3Br12", "space_group": "Im-3m", "property": "Bader charges", "method": {"name": "r²SCAN+U+rVV10 (U = 1.7 eV on Mn), with Bader's analysis of the density", "program": "our DFT code", "known_error": "In our tests on over 100 crystals, our DFT code's and VASP's mean charges of an element differed by 0.01 e in the median, and by about 0.3 e at most, in perchlorates, where our DFT code's match a calculation with all the electrons."}, "notes": ["Sites are numbered by element in the order of the structure's list, and are given only where an element's atoms differ by 0.05 e or more.", "A Bader charge is not an oxidation state: in a salt it's usually smaller, and in an alloy it also counts how the atoms share the space.", "Our own script averages the atoms' charges, and gives any maximum of the density on a bond between two like atoms of a non-metal or metalloid to those atoms.", "The values leave out spin–orbit coupling.", "The remaining notes are on the crystal's structure and ground state.", "In our tests on five chlorides and bromides, the gap in r²SCAN with a U was up to 1.5 eV too narrow.", "r²SCAN+U+rVV10 can choose the wrong magnetic order, or give one to a crystal that really has none."], "caution": "The crystal's structure or ground state is in some doubt; see the notes after the results.", "structure": {"cell": {"a": 10.815}, "sites": [["K", "8c", 0.25, 0.25, 0.25], ["Tl", "2a", 0, 0, 0], ["Mn", "6b", 0, 0.5, 0.5], ["Br", "12d", 0.25, 0, 0.5], ["Br", "12e", 0.264, 0, 0]], "relaxed_in": "r²SCAN+U+rVV10 (U = 1.7 eV on Mn)", "starting_structure": "a calculated one from the Alexandria database"}, "values": {"mean_charges_e": {"K": 0.9, "Tl": 0.87, "Mn": 1.36, "Br": -0.71}, "charges_of_unlike_sites_e": {"Br1": -0.75, "Br2": -0.67}, "mean_basin_volumes_Å3": {"K": 25.6, "Tl": 22.4, "Mn": 11.8, "Br": 39.3}}, "ground_state": {"method": "r²SCAN+U+rVV10", "program": "our DFT code", "energy_above_hull_meV_per_atom": 85, "magnetic_order": "antiferromagnetic"}, "notes_on_the_results": {"notes": ["The remaining notes are on the crystal's structure and ground state.", "The ground state's band edges weren't searched for again with spin–orbit coupling, so its gap with that may be too wide."]}, "run_times": {"this_property": ["Our DFT code, r²SCAN+U+rVV10 single point with Bader charges (40 atoms, 32 k-points, spin-polarised): 47 s on 16 vCPUs (Intel Xeon)."]}}